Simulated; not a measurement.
{"material": "amorphous Si₈₂C₁₃H₅ at 2.336 g/cm³", "family": "covalent amorphous films", "design": {"base": "Si", "second": "H", "second_percent": 5, "third": "C", "third_percent": 13, "fourth": null, "fourth_percent": 0, "packing": 99}, "nominal_atomic_percent": {"C": 13.0, "H": 5.0, "Si": 82.0}, "method": "One cell of this glass, which learned potentials quenched from the melt and DFT then relaxed. One cell's values scatter about the glass's. Springs hindered gas molecules from forming while it was hot, and where there is Si they also hinder any O from bonding to C or H. The density is an input. So fast a quench leaves far more dangling bonds than a real film has, and the composition may really crystallise or unmix. VASP then calculated the cells in r²SCAN+rVV10 at one k-point, without spin. A cell counts as relaxed if no force is over 0.15 eV/Å. A learned potential proposes how the ions follow a strain or a field, and directions in which it slides are pinned. That can leave one cell's modulus a fifth too high. The moduli are Voigt's averages, an upper bound. Neighbours are counted within 0.4 Å of the sum of their covalent radii but not across four-membered rings, and their means are over the atoms other than hydrogen. The mean bond length averages each kind of bond's median, and leaves out bonds to hydrogen. The formation energy is from the elements' crystals and molecules, whose runs had their own cutoff and k-meshes, with no correction. The electrons' responses are plain r²SCAN's. The spectrum is of independent electrons on a finer mesh, with the empty bands raised by HSE06's shift. The index is at 633 nm, from ε∞ in a finite field, with that spectrum's dispersion. A defect's absorption can pull a cell's index below √ε∞.", "check_against_measurements": {"summary": "Against measurements on deposited films, at their measured densities, this method's mean error, and its root-mean-square error in a change, were: Young's modulus 15% high and 31% (9 cases, and 4 with no value); index 31% high and 76% (10 cases, and 7 with no value); dielectric constant κ 4% low and 23% (13 cases, and 1 with no value). Over amorphous materials of all sorts, they were 1% high and 2% for 50 bond lengths, and 1% high and 13% for 53 coordination numbers. The index did no better than predicting no change. No formation energy or thermal conductivity was compared.", "properties": {"Young's modulus": {"bar": "missed, with an error in a change of 31%, against a bar of 22% and 143% for predicting no change", "least_change_taken_as_resolved": "37%"}, "dielectric constant κ": {"bar": "missed, with an error in a change of 23%, against a bar of 15% and 40% for predicting no change", "least_change_taken_as_resolved": "27%"}, "mean bond length": {"bar": "missed, with an error in a change of 2.7% among films, against a bar of 2% and 22% for predicting no change", "least_change_taken_as_resolved": "4%"}, "mean coordination number": {"bar": "missed, with an error in a change of 13% (15% among films), against a bar of 10% and 69% for predicting no change", "least_change_taken_as_resolved": "17%"}}, "failed": {"refractive index": "an error in a change of 76%, against a bar of 3.5% and 18% for predicting no change"}}, "atoms_in_the_cell": {"C": 14, "H": 4, "Si": 85}, "density_g_per_cm3": 2.336, "youngs_modulus_gpa": 131.68, "mean_coordination": 3.919, "mean_bond_length_angstrom": 2.239, "formation_energy_ev_per_atom": 0.267, "pressure_gpa": -1.203, "bulk_modulus_gpa": 81.159, "shear_modulus_gpa": 53.547, "hse06_gap_between_levels_at_gamma_ev": 0.375, "failures": ["It gave no response to a field. Its gap in r²SCAN is under 0.25 eV, which is too narrow for a finite field."], "structure_from_the_learned_potential": {"cubic_cell_side_angstrom": 12.208, "positions_angstrom": {"C": [[8.72, 10.788, 1.89], [0.915, 11.305, 4.624], [2.63, 0.318, 9.765], [11.015, 10.556, 9.991], [2.611, 1.63, 4.764], [9.816, 1.554, 2.358], [2.53, 10.098, 10.998], [11.045, 8.9, 5.256], [9.947, 11.625, 4.665], [1.112, 10.23, 7.915], [2.156, 0.379, 0.778], [11.742, 1.908, 4.754], [11.402, 9.696, 2.634], [11.617, 0.208, 7.205]], "H": [[4.401, 2.921, 6.749], [10.501, 7.029, 3.175], [9.9, 10.548, 10.025], [0.9, 7.569, 2.323]], "Si": [[9.302, 2.157, 0.7], [2.553, 10.703, 9.16], [10.548, 0.832, 5.721], [2.921, 0.932, 6.541], [7.869, 9.829, 10.791], [10.403, 10.192, 1.153], [11.271, 5.345, 5.178], [6.686, 1.321, 9.51], [11.449, 10.516, 4.318], [10.334, 8.011, 0.165], [6.062, 4.39, 5.049], [5.767, 2.92, 3.238], [4.272, 7.459, 0.316], [1.059, 1.702, 1.362], [2.463, 3.696, 1.322], [7.195, 1.105, 3.904], [2.212, 8.13, 5.247], [1.015, 0.932, 4.077], [5.496, 11.668, 4.495], [4.271, 9.619, 11.556], [11.721, 4.812, 2.839], [1.113, 11.587, 6.528], [9.083, 4.464, 0.208], [1.812, 11.804, 11.412], [5.814, 9.668, 9.814], [11.591, 8.825, 10.591], [5.27, 7.845, 8.393], [8.688, 10.911, 6.026], [2.98, 7.254, 8.875], [12.031, 1.942, 7.979], [2.021, 1.69, 8.617], [1.851, 4.884, 3.195], [4.511, 10.22, 8.015], [4.377, 9.999, 3.189], [11.107, 3.041, 9.894], [8.381, 7.624, 11.236], [5.049, 12.049, 6.73], [11.035, 5.714, 0.654], [6.614, 7.906, 6.386], [4.053, 4.309, 6.171], [12.108, 5.051, 10.754], [4.821, 3.73, 1.109], [7.153, 6.372, 4.609], [7.43, 1.07, 11.839], [9.081, 4.238, 10.027], [9.325, 6.501, 9.39], [5.133, 10.814, 1.143], [11.334, 1.676, 11.842], [1.334, 8.904, 11.808], [3.365, 6.386, 4.222], [7.118, 3.64, 8.937], [7.465, 6.098, 0.555], [11.5, 10.735, 8.198], [8.744, 7.457, 7.365], [2.225, 3.459, 5.041], [11.601, 11.543, 11.506], [2.108, 10.017, 3.814], [10.29, 8.451, 3.555], [0.064, 3.285, 5.964], [8.164, 9.283, 2.994], [7.314, 0.306, 7.392], [6.93, 7.344, 2.494], [8.351, 1.798, 5.927], [11.174, 2.457, 3.066], [11.681, 6.914, 9.254], [7.426, 11.078, 0.525], [3.078, 3.424, 9.666], [5.211, 1.753, 0.025], [5.718, 5.493, 9.471], [3.719, 5.14, 8.3], [5.445, 5.557, 11.866], [9.06, 5.7, 5.86], [2.446, 6.909, 11.222], [6.973, 9.819, 4.972], [9.085, 0.044, 3.073], [0.02, 7.514, 5.658], [0.874, 9.039, 2.039], [4.581, 7.685, 2.67], [1.355, 8.355, 7.549], [2.057, 4.616, 11.413], [3.824, 0.496, 1.433], [4.088, 1.296, 3.635], [7.735, 3.897, 6.651], [4.274, 1.392, 10.096], [10.113, 9.287, 6.856]]}}, "structure_relaxed_by_dft": {"cubic_cell_side_angstrom": 12.208, "positions_angstrom": {"C": [[8.722, 10.816, 1.886], [0.909, 11.341, 4.617], [2.626, 0.267, 9.738], [11.005, 10.601, 10.021], [2.634, 1.59, 4.792], [9.776, 1.622, 2.402], [2.494, 10.05, 10.995], [11.029, 8.938, 5.28], [9.939, 11.646, 4.669], [1.064, 10.151, 7.926], [2.171, 0.357, 0.75], [11.748, 1.948, 4.771], [11.415, 9.711, 2.638], [11.623, 0.201, 7.204]], "H": [[4.61, 2.807, 6.889], [10.496, 7.054, 3.219], [9.888, 10.611, 10.026], [1.081, 7.717, 2.563]], "Si": [[9.291, 2.197, 0.713], [2.504, 10.64, 9.149], [10.561, 0.848, 5.727], [2.945, 0.86, 6.568], [7.92, 9.853, 10.721], [10.398, 10.209, 1.153], [11.3, 5.383, 5.204], [6.693, 1.345, 9.486], [11.445, 10.539, 4.334], [10.241, 8.021, 0.23], [6.025, 4.433, 5.035], [5.762, 2.93, 3.235], [4.275, 7.473, 0.275], [1.066, 1.64, 1.419], [2.47, 3.628, 1.353], [7.194, 1.129, 3.916], [1.857, 7.936, 4.207], [1.006, 0.974, 4.022], [5.52, 11.633, 4.472], [4.257, 9.626, 11.549], [11.788, 4.846, 2.867], [1.108, 11.543, 6.539], [9.088, 4.49, 0.216], [1.806, 11.772, 11.4], [5.816, 9.686, 9.859], [11.485, 8.85, 10.669], [5.236, 7.789, 8.424], [8.681, 10.944, 6.052], [2.927, 7.213, 8.81], [12.046, 1.942, 8.006], [2.039, 1.678, 8.607], [1.949, 4.823, 3.242], [4.531, 10.265, 8.091], [4.411, 9.981, 3.143], [11.133, 3.04, 9.927], [8.35, 7.628, 11.212], [5.078, 12.004, 6.71], [11.042, 5.749, 0.669], [6.583, 7.908, 6.4], [4.138, 4.133, 6.299], [12.141, 5.079, 10.767], [4.808, 3.694, 1.084], [7.128, 6.409, 4.586], [7.445, 1.079, 11.813], [9.107, 4.243, 10.032], [9.353, 6.516, 9.38], [5.18, 10.813, 1.117], [11.332, 1.682, 11.897], [1.286, 8.842, 11.768], [3.482, 6.382, 4.204], [7.159, 3.668, 8.902], [7.458, 6.095, 0.522], [11.48, 10.753, 8.229], [8.734, 7.463, 7.369], [2.276, 3.431, 5.123], [11.604, 11.567, 11.538], [2.144, 10.187, 3.7], [10.287, 8.478, 3.571], [0.09, 3.317, 6.005], [8.168, 9.291, 2.966], [7.324, 0.324, 7.386], [6.94, 7.363, 2.44], [8.367, 1.822, 5.939], [11.055, 2.571, 3.17], [11.695, 6.989, 9.301], [7.45, 11.062, 0.484], [3.095, 3.378, 9.73], [5.228, 1.702, 0.036], [5.67, 5.438, 9.497], [3.682, 5.086, 8.335], [5.423, 5.543, 11.876], [9.061, 5.741, 5.817], [2.451, 6.883, 11.203], [7.012, 9.807, 4.979], [9.069, 0.066, 3.085], [0.091, 7.579, 5.621], [0.895, 9.198, 1.977], [4.595, 7.664, 2.596], [1.01, 8.185, 7.761], [2.062, 4.585, 11.461], [3.832, 0.455, 1.444], [4.092, 1.302, 3.632], [7.74, 3.936, 6.602], [4.291, 1.327, 10.113], [10.088, 9.316, 6.885]]}}, "run_times": ["melt and quenches on learned NEPs in LAMMPS, and an anneal on PET-MAD-S 1.6, 6 runs (102 to 108 atoms): 5,771 to 8,025 s each on 4 vCPUs (AMD EPYC).", "r²SCAN+rVV10 relaxation in VASP, 6 runs (102 to 108 atoms): 440 to 1,539 s each on 16 vCPUs (AMD EPYC).", "r²SCAN response to a field in VASP, 2 runs (102 to 104 atoms): 1,753 to 2,241 s each on 16 vCPUs (AMD EPYC).", "r²SCAN+rVV10 force constants in VASP, 2 runs (102 to 104 atoms): 804 to 1,082 s each on 16 vCPUs (AMD EPYC).", "r²SCAN+rVV10 elastic constants in VASP, 6 runs (102 to 108 atoms): 709 to 1,501 s each on 16 vCPUs (AMD EPYC, Intel Xeon).", "HSE06 levels in VASP, 4 runs (102 to 104 atoms): 110 to 150 s each on 16 vCPUs (AMD EPYC).", "r²SCAN optical spectrum in VASP, 4 runs (102 to 104 atoms): 602 to 1,477 s each on 16 vCPUs (AMD EPYC).", "r²SCAN response to a field in VASP, with no result, 2 runs: 87 to 91 s each on 16 vCPUs (AMD EPYC)."]}